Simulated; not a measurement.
{"formula": "Hf2ON2", "space_group": "I4/mmm", "property": "point defect", "of": {"defect": "N on O's site"}, "method": {"name": "r²SCAN supercell at one k-point, searched from several starting structures in PBEsol, relaxed in VASP, given its energies by single points in our DFT code, corrected for its size, and set against HSE06's band edges", "program": "VASP 6.6.1 for the supercells' structures, with our DFT code for their energies, our DFT code for the band edges and the permittivity, and pydefect 0.10.1 for the correction", "known_error": "This sort of defect wasn't checked systematically, but donors' levels deeper than 0.1 eV were 0.4 eV from measured ones on average, and anion vacancies' 0.6 eV; formation energies were 0.5 eV off for Schottky and Frenkel pairs, nearly all in halides, and a like calculation of neutral oxygen vacancies was 0.8 eV off. All those tests but the oxygen vacancies' had VASP's energies for the supercells, and not our DFT code's. The cells weren't relaxed again in our DFT code, which would usually change the energies only slightly. A capture's relaxation and emission peak are more sensitive to that."}, "notes": ["Charges from +1 to −1 were calculated, in a supercell of 60 atoms whose images lie 10.9 Å apart. There, at one mean-value k-point, away from Γ, VASP relaxed seven defect structures with PBEsol, and then, with r²SCAN, the best at each charge that the defect held. A relaxation stops, often at its first step in the second functional, once it is predicted to gain under 4 meV more in the first or 8 meV in the second, and that gain is counted. One that runs out of steps may have up to 50 meV left. The size correction (after Kumagai and Oba) uses a static permittivity of 6.4 to 15.0 by axis.", "N₂ and O₂ are taken as no richer than at 1000 K and 1 bar, and all else is at 0 K.", "The remaining notes are on the crystal's structure and ground state.", "The gap in r²SCAN is typically 20 to 30% too narrow, by our tests."], "caution": "Some of these results are doubtful; see the notes after them.", "values": {"host_band_gap_eV": 3.02, "stable_charges": [0, -1], "transition_levels": [{"charges": "0/-1", "above_valence_band_eV": 0.81, "below_conduction_band_eV": 2.21}], "formation_energy_with_fermi_level_at_valence_band_top_eV": {"0": 2.27, "-1": 3.08}, "formation_energy_with_fermi_level_in_mid_gap_eV": 1.57, "growth_for_these_energies": {"favours_the_defect": "most", "chemical_potentials_from_elements_at_0_K_eV": {"N": -1.03, "O": -4.28}, "in_equilibrium_with": ["the phases into which the crystal would decompose, in its place", "N₂ gas at 1000 K and 1 bar", "solid Hf₃N₄ from the Materials Project"]}, "opposite_growth": {"chemical_potentials_from_elements_at_0_K_eV": {"N": -1.5, "O": -4.59}, "in_equilibrium_with": ["the phases into which the crystal would decompose, in its place", "solid Hf₃O₃N₂ from our own calculations", "solid Hf₇N₈ from OQMD"], "adds_to_formation_energy_eV": 0.16}, "unpaired_electrons": {"0": 1, "-1": 0}, "capture_of_a_carrier": {"charge_before": 0, "captures": "electron", "zero_phonon_line_eV": 2.22, "relaxation_energy_eV": 0.73, "mean_phonon_energy_meV": 50, "huang_rhys_factor": null, "classical_barrier_to_nonradiative_capture_eV": null, "emission_peak_if_radiative_eV": 1.49, "emission_width_at_300_K_eV": 0.52}}, "structure": {"cell": {"a": 3.991, "c": 10.852}, "sites": [["Hf", "4e", 0, 0, 0.179], ["O", "2a", 0, 0, 0], ["N", "4d", 0, 0.5, 0.25]], "relaxed_in": "r²SCAN", "starting_structure": "a calculated one from the Open Quantum Materials Database"}, "ground_state": {"method": "r²SCAN", "program": "our DFT code", "energy_above_hull_meV_per_atom": 46, "magnetic_order": "none"}, "notes_on_the_results": {"notes": ["Aligned by the mean electrostatic potential, HSE06's valence-band top lies 0.43 eV below r²SCAN's, and its conduction-band bottom 0.21 eV above r²SCAN's, whose gap is 2.38 eV with the supercell's settings. These values leave out spin–orbit coupling, which hardly changes the ground state's gap. Unless it is said below, a deep level stays put while those edges move, so its depth changes by that edge's shift.", "The formation energies and levels are from single points in our DFT code with r²SCAN, at the same k-point, on the structures that VASP relaxed: the perfect cell's and the defect's at charges of +1, 0 and −1. The elements' energies are our DFT code's too, as the chemical potentials are. The structures, the spins, the orbitals that decide which states count and the relaxation that follows a capture are VASP's. So are r²SCAN's own gap and band edges above.", "At a charge of −1, it has 2 Hf at 1.93 Å, where O had 2 Hf at 1.94 Å. At a charge of 0, with one unpaired electron and 79% of the atoms' spin on one N, it has 2 Hf at 2.03 Å, where O had 2 Hf at 1.94 Å.", "These energies put the crystal 43 meV per atom above its competing phases of other formulas, so it is taken as level with them, which narrows the chemical potentials' range or fixes them.", "At a charge of 0 the defect can capture an electron from the conduction-band bottom, which frees 2.22 eV. The atoms then move, by 2.0 amu^½ Å in mass-weighted distance, and give 0.73 eV to phonons, so the emission peaks at 1.49 eV. Of that relaxation, 0.25 eV is the correction for the cell's size, mostly for the ions' polarisation beyond it. The motion and its forces are only those within the cell. By the forces that set off that motion, the phonons' mean energy is 50 meV. That makes the band 0.45 eV wide at half its height in the cold, and 0.52 eV at 300 K. The classical barrier to capture and the Huang–Rhys factor are too sensitive to the small forces that were left on the initial structure to be given. Any error in HSE06's gap passes into these energies. Stiff modes rule the phonons' mean energy, so a Huang–Rhys factor made from it would be a lower bound. In our tests in GaN, this method's emission peaks were 0.15 to 0.9 eV too low.", "With the Fermi level at the valence-band top, the formation energy is 3.39 eV at a charge of +1. By these runs that charge is never stable, and in a larger cell the defect may not keep it.", "Only the nearest neighbours are listed, so longer bonds may be left out. HSE06 often makes so wide a gap too narrow, by a few tenths of an eV or, in the widest, by over 2 eV, so levels may lie further from one edge or both than is given, and one just inside the true gap may be missed. The edges' error also passes into the formation energies of charged states, and of those with a shallow or localised carrier.", "The remaining notes are on the crystal's structure and ground state.", "The crystal's relaxation began in space group C2/m with 5 atoms in the primitive cell, and ended within 0.03 Å of the higher symmetry of space group I4/mmm.", "The crystal lies 46 meV per atom above another structure of this formula, one from the Materials Project in space group P1."]}, "run_times": {"this_property": ["Our DFT code, r²SCAN single point, 6 runs: from 4 s (5 atoms, 128 k-points) to 2.5 min (60 atoms, 1 k-point, spin-polarised) on 4 vCPUs, summing to 4.7 min.", "Our DFT code, HSE06 single point with band energies (5 atoms, 128 k-points, bands at 5 k-points): 42 s on 16 vCPUs (AMD EPYC).", "Our DFT code, r²SCAN single point with band energies (5 atoms, 243 k-points, bands at 4 k-points): 5 s on 4 vCPUs (AMD EPYC).", "Our DFT code, r²SCAN DFPT Γ-point phonons, permittivity and Born charges with their ground state (5 atoms, 192 k-points, 768-point k-mesh for the field's response in a reduced basis, 2,160-point k-mesh for the sum of the electric susceptibility): 2.3 min on 16 vCPUs (AMD EPYC).", "pydefect, finite-size charge corrections, 9 runs: 2 to 3 s each on 4 vCPUs, summing to 22 s.", "Its runs, timed or not, include those on the perfect crystal, and any on an element, but not those behind its hull of competing phases."]}}